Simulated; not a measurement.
{"formula": "Fe8Al2Si", "space_group": "C2/m", "property": "vacancy", "of": {"defect": "Si vacancy", "ends_as": "Fe on Si's site beside a vacancy of Fe", "charge": 0}, "method": {"name": "r²SCAN supercell, relaxed in a fixed cell", "program": "dft", "known_error": "In 25 pure metals the vacancy's energy was 0.3 eV from the measured one on average and up to 1.1 eV off; no alloy or metallic compound was checked, and of magnetic compounds only two oxides, whose O vacancies were 0.3 and 0.9 eV too high."}, "notes": ["It is in a ferromagnetic supercell of 88 atoms that repeats every 10.2 Å.", "In the compound the chemical potential of Si is at most its element's, and wherever it is lower, the vacancy costs less by as much.", "The remaining notes are on the crystal's structure and ground state.", "r²SCAN puts the magnetic metals Cr, Fe and Co too low in energy beside many of their compounds, so one that has been made can seem unstable, most of all where that element is among its competing phases.", "r²SCAN can give a metal moments that are too large, or that the real one lacks, and can choose the wrong order."], "structure": {"cell": {"a": 11.955, "b": 4.052, "c": 6.144, "beta": 117.67}, "sites": [["Fe", "4i", 0.0858, 0, 0.4488], ["Fe", "4i", 0.1803, 0, 0.8983], ["Fe", "4i", 0.3632, 0, 0.8289], ["Fe", "4i", 0.4638, 0, 0.2704], ["Al", "4i", 0.2807, 0, 0.3632], ["Si", "2a", 0, 0, 0]], "relaxed_in": "r²SCAN", "starting_structure": "a calculated one from the Alexandria database"}, "values": {"formation_energy_with_its_atom_put_in_its_element_eV": 2.01, "the_same_with_no_atom_moved_eV": 2.97, "element_as": "Si (space group Fd-3m)", "change_of_net_moment_muB": 0.6}, "ground_state": {"method": "r²SCAN", "program": "dft", "energy_above_hull_meV_per_atom": 41, "magnetic_order": "ferromagnetic"}, "notes_on_the_results": {"notes": ["Relaxing moves the nearest atoms: 12 Fe by between 2.38 Å inwards and 0.06 Å outwards. One Fe atom moves into the empty site and leaves its own, so the defect is an antisite beside a vacancy of Fe. The distances that shorten by 0.4 Å or more, to under 3.6 Å, are 3 Fe–Fe from 4.03 to 2.50 Å, 2 Fe–Fe from 2.89 to 2.48 Å, 1 Fe–Fe from 4.91 to 2.52 Å, 2 Fe–Fe from 4.64 to 2.86 Å and 1 Al–Fe from 4.88 to 3.05 Å.", "A learned potential (PET-OMat) gave DFT its first guess. It also pushed the atoms around this vacancy to look for other minima, and the lowest that it reached in that way led DFT to the form that counts. Such a search can miss a still lower one. Also relaxed: the same site from its first guess, 0.71 eV higher (its largest move is Fe's 0.13 Å). That comparison is only on the relaxation's coarser k-points."]}, "run_times": {"this_property": ["The learned potential PET-OMat, relaxations of a supercell with a vacancy (87 atoms, 1 defect position): 37 s on 16 vCPUs (AMD EPYC).", "r²SCAN relaxation in a fixed cell, 3 runs (16 k-points, spin-polarised): from 92 s (87 atoms, 4 steps) to 2.9 min (88 atoms, 5 steps) on 16 vCPUs (AMD EPYC), summing to 7.0 min.", "r²SCAN single point, 3 runs (spin-polarised): from 89 s (11 atoms, 1,152 k-points) to 14 min (87 atoms, 144 k-points) on 16 vCPUs (AMD EPYC), summing to 17 min.", "r²SCAN single point (11 atoms, 128 k-points, spin-polarised): 19 s on 4 vCPUs (AMD EPYC).", "Together these used 6.6 vCPU-hours.", "Its runs, timed or not, include those on the perfect crystal, but not any shared ones behind its element's energy."]}}